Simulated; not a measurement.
{"formula": "Ba3Ca2Mg3", "space_group": "Immm", "property": "magnetic moments under pressure", "method": {"name": "r²SCAN, from cells of slightly less and more volume with the shape and atoms relaxed, at 0 K", "program": "dft", "known_error": "In our tests of r²SCAN on three strongly magnetic metals, the net moment's fall with pressure was within 12% of the measured one in two of them, but three times too small in YFe₂, and in 29 crystals whose d ln m/d ln V was 1 or more, another meta-GGA found no magnetic order in half, and typically differed by a factor of two in the rest."}, "caution": "The crystal's structure or ground state is in some doubt; see the notes after the results.", "structure": {"cell": {"a": 4.232, "b": 6.334, "c": 25.418}, "sites": [["Ba", "2a", 0, 0, 0], ["Ba", "4j", 0.5, 0, 0.3783], ["Ca", "4i", 0, 0, 0.2324], ["Mg", "2c", 0.5, 0.5, 0], ["Mg", "4j", 0.5, 0, 0.1248]], "relaxed_in": "r²SCAN", "starting_structure": "a calculated one from the Alexandria database"}, "values": {"log_moment_slope_with_log_volume": 2.94, "hydrostatic_bulk_modulus_GPa": 15.9}, "ground_state": {"method": "r²SCAN", "program": "dft", "energy_above_hull_meV_per_atom": 44, "magnetic_order": "ferromagnetic", "kind_of_order_is_decided_in_this_method": false}, "notes_on_the_results": {"notes": ["With 2% less and more volume (steps of 0.02 in ln V), and the shape and atoms relaxed, in the same magnetic order, the pressure changes by +0.33 and −0.31 GPa, which is a bulk modulus of 15.9 GPa. Each 1% of volume changes a by 0.36%, b by 0.30% and c by 0.34%.", "The integral of the spin density's size, which is 0.24 μB per atom, changes by −6.49% when squeezed and by +5.27% when stretched, so d ln m/d ln V is 2.94. The net moment changes by +0.027 and −0.024 μB per formula unit.", "The remaining notes are on the crystal's structure and ground state.", "The magnetic order is undecided, since no order with opposed spins was tried. DFT often gives a metal weak moments that the real one lacks, so this one's may not be real."]}, "run_times": {"this_property": ["r²SCAN relaxation in a fixed cell, 8 runs (8 atoms, 336 k-points, spin-polarised): from 31 s (1 step) to 97 s (3 steps) on 16 vCPUs (AMD EPYC), summing to 6.7 min."]}}